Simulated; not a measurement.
{"fragment": "Ni(tmeda)Cl2", "formula": "NiC6H16N2Cl2", "covered_by": "H*, 4 in the cell, or 2.6 a nm²", "abbreviations": {"tmeda": "tetramethylethylenediamine, C6H16N2"}, "face": "NiSi(111)", "about": "Part of a network of reactions for the thermal atomic layer deposition of NiSi on itself. The slab was cut from the crystal at rev-vdW-DF2's lattice (a = 5.156, b = 3.364, c = 5.600 Å), and is 8.2 Å thick, with its lowest 57% of atoms held and Ni and Si outermost. In rev-vdW-DF2 it had the lowest surface energy, by only 1 to 3%, of 39 endings of 9 low-index faces that aren't polar, each in its smallest cell, at chemical potentials midway between those of the film's equilibria with its two neighbouring solids. In rev-vdW-DF2's tests of this slab with Cl, CO and an adatom, a finer k-mesh than the energies' moved an energy of adsorption by up to 0.01 eV (0.8%), a wider cell (where the site was the same) by 0.009 eV (0.7%), and more held layers by 0.03 eV (2.3%), where the percentages are of those energies' mean size.", "method": "Plane-wave PAW DFT in our DFT code. rev-vdW-DF2 made the structures and vibrations, from starts that learned potentials proposed, and r²SCAN+rVV10, optB88-vdW and RPBE are single points on those structures. optB88-vdW is close kin to rev-vdW-DF2, so their agreement shows little. RPBE has no dispersion, so it binds large fragments too weakly, to the slab and to each other. A star marks what is adsorbed. Energies are electronic, with no zero-point energy unless they say so. PET-MAD ran with D3 dispersion. The slab is Ni56Si64, with its lowest 68 atoms held, in a cell of 1.54 nm² by 27.5 Å, with a dipole correction. Its k-mesh is 2×2 shifted for structures and 3×3 shifted for energies, which are extrapolated from a Gaussian smearing of 0.2 eV. Each energy had a search for lower electronic states. rev-vdW-DF2's also tested for a magnet, and the other methods have spin only where it found one. In a bond or a structure the slab's atoms are marked (s) and the layer's (l), and z is from the slab's highest atom under the layer alone. Atoms count as bonded within 1.22 times the sum of their covalent radii plus 0.1 Å, and hollows of different stacking aren't told apart. Wavenumbers are with the slab held still, so by the reduced mass the stretch of a bond to one of its atoms is too low, by up to about half where that atom is much the lighter. The layer is held still too, so the stretch of a heavy atom's bond to one of its light atoms can be several times too low. The layer's copies are spectators, and whatever the equation names is added to them. Every structure has that same count, which stay whole on the slab but are arranged anew, and its energy is taken against the layer alone, as its own search arranged it, which needn't be the lowest way. What is added can squeeze the spectators into the rest of a small cell, which can cost more than on a wide face at this coverage. Only a metal atom that is added, bare or in a complex, may bond to spectators, and not if one of its ligands is their like. Any other bond to one counts as another species, and so as another step. Whether such a layer would form, or last at a process's temperature, isn't tested here.", "the_layer_alone_in_rev-vdW-DF2": {"copies_by_their_bonds": {"H to 1 Si": 4}}, "known_errors": ["Against 9 binding energies of H, O and small molecules on Ru, Rh and Ir, derived from measurements, the mean absolute error was 0.33 eV (29% of the mean size) in rev-vdW-DF2, 0.49 (43%) in r²SCAN+rVV10, 0.33 (29%) in optB88-vdW and 0.29 (25%) in RPBE. In rev-vdW-DF2, all of them were too strong. RPBE's error is mostly that of NH₃ and two alkanes, which it binds too weakly or not at all. In rev-vdW-DF2, 7 differences between them of over 0.2 eV (0.61 on average) were 25% off, and 100% had the right sign. So rev-vdW-DF2 missed our pass mark (0.2 eV and 25%, with differences under 50% off and 85% right in sign). Trends between faces are barely tested. No measured case had a halogen, a precursor or a large ligand, or was on Mo or a compound.", "In all 26 whole reactions that were checked against tabulated enthalpies (of metal halides, carbonyls and RuO₄), all four methods put the way from the gaseous precursor to the film too far uphill, by a mean 1.6 to 1.9 eV a molecule (47% to 57% of the mean size). Their spread doesn't show this error, and how it's shared among the steps is unknown.", "That check is of clean faces. Among spectators only two values were checked, water's binding among O on Ru and CO's barrier to burning among O on Rh (with 0.44 of a layer, against the measured 0.5), and the mean absolute error was 0.18 eV (20% of the mean size) in rev-vdW-DF2, 0.33 (37%) in r²SCAN+rVV10, 0.18 (21%) in optB88-vdW and 0.27 (30%) in RPBE. These are too few for a pass.", "A lower arrangement may exist. A fragment that is no step's reactant has seldom had such a start.", "Of 161 random states and tops on covered faces, a search twice as long from another seed found one lower by over 0.1 eV for 29 (18%), by 1.12 eV at most, and only a higher one for 25. It found one for 1 of the 2 that had none.", "In 14 random cases with no spin in the narrower cells, VASP's r²SCAN+rVV10 gave the saddles' heights over their two ends within 0.008 eV of this program's on average (1.0% of their mean size), and 0.04 eV at worst."], "search": "The learned potential PET-MAD relaxed 56 starts, and then 32 changes to the lowest. The starts brought the free molecule down onto the layer or into a hole in it, or took its poses from the clean face, so a lower form may lie behind a barrier. Some were set aside, as it broke up (4 starts). Another learned potential relaxed the lowest again. DFT relaxed 5 of the proposed structures.", "reaction": "Ni(tmeda)Cl2(g) → Ni(tmeda)Cl2*", "its_energy_eV": {"covered": {"rev-vdW-DF2": -1.82, "r²SCAN+rVV10": -1.73, "optB88-vdW": -1.97, "RPBE": -0.07, "range": "1.90 eV, 136% of their mean size (0.24 eV without RPBE)", "signs": "agree"}, "clean": {"rev-vdW-DF2": -2.21, "r²SCAN+rVV10": -2.18, "optB88-vdW": -2.35, "RPBE": -0.49}}, "rise_from_the_clean_face_eV": {"rev-vdW-DF2": 0.39, "r²SCAN+rVV10": 0.45, "optB88-vdW": 0.38, "RPBE": 0.42, "range": "0.07 eV, 17% of their mean size (0.07 eV without RPBE)", "signs": "agree"}, "in_rev-vdW-DF2": {"bonded": "Cl to 1 Si (×2)", "bonded_on_the_clean_face": "Ni to 1 Si; Cl to 1 Si (×2)", "bonds_to_the_slab_Å": {"Cl26–Si(s)": [2.2], "Cl27–Si(s)": [2.27]}, "own_bonds_Å": {"Ni1–N6": 2.17, "C2–N6": 1.48, "N6–C7": 1.48, "N6–C11": 1.49, "C11–C14": 1.51, "Ni1–N17": 2.09, "C14–N17": 1.48, "N17–C18": 1.48, "N17–C22": 1.48, "Ni1–Cl26": 2.34, "Ni1–Cl27": 2.38}, "bader_charge_e": -0.56, "bader_charges_e": {"Ni1": 0.63, "C2": 0.28, "N6": -0.94, "C7": 0.31, "C11": 0.31, "C14": 0.31, "N17": -0.94, "C18": 0.29, "C22": 0.29, "Cl26": -0.69, "Cl27": -0.68}, "work_function_eV": {"the_layer_alone": 4.91, "with_it": 3.36}, "moment_of_the_cell_μB": 1.16, "to_the_nearest_spectators_Å": ["H23–H(l) 2.27", "H3–H(l) 2.27", "Cl26–H(l) 3.50"], "structure_Å": "Ni1 0.00 0.00 2.61; C2 2.77 -1.18 2.68; H3 2.35 -1.97 2.05; H4 3.66 -1.58 3.21; H5 3.09 -0.35 2.05; N6 1.77 -0.70 3.66; C7 2.40 0.33 4.50; H8 2.81 1.13 3.87; H9 1.66 0.77 5.18; H10 3.22 -0.11 5.10; C11 1.32 -1.83 4.51; H12 2.15 -2.54 4.68; H13 1.04 -1.42 5.50; C14 0.14 -2.54 3.89; H15 -0.22 -3.34 4.57; H16 0.43 -3.02 2.94; N17 -0.95 -1.58 3.59; C18 -1.49 -0.97 4.82; H19 -2.36 -0.36 4.55; H20 -1.82 -1.76 5.53; H21 -0.75 -0.32 5.31; C22 -2.04 -2.31 2.92; H23 -2.83 -1.60 2.62; H24 -2.47 -3.07 3.60; H25 -1.66 -2.81 2.02; Cl26 1.08 2.00 2.05; Cl27 -2.08 1.01 2.01; Si(s) 1.39 1.50 -0.07; Si(s) -1.90 0.59 -0.21; H(l) -4.69 -1.08 1.44; H(l) 2.31 -4.16 1.45; H(l) 3.69 4.18 1.21"}, "notes": ["Each method takes the free molecule at its own lowest spin, with 0 unpaired electrons in rev-vdW-DF2, but 2 in r²SCAN+rVV10 and 2 in RPBE. On the surface they all began from rev-vdW-DF2's spin, so one that favours another may bind it too weakly, by up to several tenths of an eV.", "Ni(tmeda)Cl2* is bound differently on the clean face (Ni to 1 Si; Cl to 1 Si (×2)), so the two faces' values are of unlike states."], "doubts": ["Some of these results are doubtful; see the notes after them."], "notes_on_the_results": {"doubts": ["In rev-vdW-DF2 1 of 5 starts of Ni(tmeda)Cl2* didn't stay as they were. The lowest of those became Ni(tmeda)* + 2 Cl*, 1.61 eV below the given state, which may be short-lived.", "On PET-MAD 17 of 112 starts of Ni(tmeda)Cl2* on the clean face broke up, so it may split as it lands. Its state is only the lowest that stayed whole."]}, "run_times": ["a search for a fragment's layers with the learned potential PET-MAD (157 atoms): 5,716 s on 16 vCPUs (Intel Xeon).", "anneals by molecular dynamics, and relaxations with a learned potential, and not DFT (124 atoms): 100 s on one shared H100.", "relaxations with a learned potential, and not DFT, 2 runs (124 to 151 atoms): 1 to 2 s each on one shared H100.", "rev-vdW-DF2 relaxation of a slab in our DFT code, 9 runs (124 to 151 atoms): 77 to 4,535 s each on 16 vCPUs (AMD EPYC, Intel Xeon).", "rev-vdW-DF2 single point on a slab in our DFT code, with a search for lower electronic states, 3 runs (124 atoms): 57 to 465 s each on 16 vCPUs (AMD EPYC, Intel Xeon).", "a search for a fragment's poses with the learned potential PET-MAD (147 atoms): 1,884 s on 16 vCPUs (AMD EPYC).", "a search for a fragment's poses among spectators with the learned potential PET-MAD (151 atoms): 620 s on 16 vCPUs (AMD EPYC).", "r²SCAN+rVV10 single point on a slab in our DFT code, with a search for lower electronic states (124 atoms): 301 s on 16 vCPUs (Intel Xeon).", "optB88-vdW single point on a slab in our DFT code, with a search for lower electronic states (124 atoms): 85 s on 16 vCPUs (AMD EPYC).", "RPBE single point on a slab in our DFT code, with a search for lower electronic states (124 atoms): 105 s on 16 vCPUs (Intel Xeon).", "rev-vdW-DF2 single point on a slab in our DFT code, with a search for lower electronic states (151 atoms): 276 s on 32 vCPUs (AMD EPYC).", "rev-vdW-DF2 force constants of an adsorbate by finite differences in our DFT code, 5 runs (151 atoms): 1,651 to 2,492 s each on 16 vCPUs (AMD EPYC, Intel Xeon).", "r²SCAN+rVV10 single point on a slab in our DFT code, with a search for lower electronic states (151 atoms): 278 s on 32 vCPUs (AMD EPYC).", "optB88-vdW single point on a slab in our DFT code, with a search for lower electronic states (151 atoms): 236 s on 32 vCPUs (AMD EPYC).", "RPBE single point on a slab in our DFT code, with a search for lower electronic states (151 atoms): 237 s on 32 vCPUs (AMD EPYC)."]}